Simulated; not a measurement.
{"step": "Ni(CH2CHCH2)(Cp)* + H* → Ni(CH2CHCH2)* + CpH*", "abbreviations": {"CpH": "cyclopentadiene, C5H6", "Cp": "cyclopentadienyl, C5H5"}, "face": "Ni₂Al₃(10-11)", "about": "Part of a network of reactions for the thermal atomic layer deposition of Ni2Al3 on itself. The slab was cut from the crystal at rev-vdW-DF2's lattice (a = 4.023, c = 4.895 Å), and is 8.5 Å thick, with its lowest 56% of atoms held and Al outermost. In rev-vdW-DF2 it had the lowest surface energy of 27 endings of 9 low-index faces that aren't polar, each in its smallest cell, at chemical potentials midway between those of the film's equilibria with its two neighbouring solids. In rev-vdW-DF2's tests of this slab with Cl, CO and an adatom, a finer k-mesh than the energies' moved an energy of adsorption by up to 0.01 eV (0.9%), a wider cell (where the site was the same) by 0.01 eV (0.9%), and more held layers by 0.04 eV (2.9%), where the percentages are of those energies' mean size.", "method": "Plane-wave PAW DFT in our DFT code. rev-vdW-DF2 made the structures and vibrations, from starts that learned potentials proposed, and r²SCAN+rVV10, optB88-vdW and RPBE are single points on those structures. optB88-vdW is close kin to rev-vdW-DF2, so their agreement shows little, and RPBE has no dispersion, so it binds large fragments too weakly. A star marks what is adsorbed. Each fragment is alone in its cell on a clean face, where a film that grows is crowded and rough. Energies are electronic, with no zero-point energy unless they say so. The slab is Al60Ni30, with its lowest 50 atoms held, in a cell of 1.21 nm² by 27.5 Å, with a dipole correction. Its k-mesh is 2×2 shifted for structures and 3×3 for energies, which are extrapolated from a Gaussian smearing of 0.2 eV. Each energy had a search for lower electronic states. rev-vdW-DF2's also tested for a magnet, and the other methods have spin only where it found one. Wavenumbers are with the slab held still, so by the reduced mass the stretch of a bond to one of its atoms is too low, by up to about half where that atom is much the lighter. Reactants and products are each at their lowest found, and apart, from runs that aren't among those timed here. For a metal complex that any cycle doses, a whole silane, H2, O2, O3 and N2O, that is only among the forms in which it lands from the gas. Atoms count as bonded within 1.22 times the sum of their covalent radii plus 0.1 Å, and hollows of different stacking aren't told apart.", "search": "The learned potential PET-MAD began 64 scans, and refined the lowest. Another learned potential climbed from 32 copies of the lowest tops. DFT tried 4 of the lowest paths, and a lower one may exist. Moves between sites and conformers are taken to be faster than the step. One calculator jumped between all these structures, which is the likely cause of any warning on its trajectory's energy.", "known_errors": ["Against 15 barriers of small molecules on Ru, Rh, Ir and NiAl, derived from measurements (three are those of functionals that match molecular beams, one of them RPBE), the mean absolute error was 0.41 eV (46% of the mean size) in rev-vdW-DF2, 0.50 (55%) in r²SCAN+rVV10, 0.35 (39%) in optB88-vdW and 0.16 (18%) in RPBE. On average rev-vdW-DF2 put the 7 from the gas 0.56 eV (77%) too low, the 5 splittings on the surface 0.29 eV (31%) too low and the 3 recombinations 0.28 eV (22%) too high. In rev-vdW-DF2, 29 differences between them of over 0.2 eV (0.87 on average) were 58% off, and 86% had the right sign. So rev-vdW-DF2 missed our pass mark (0.2 eV and 25%, with differences under 50% off and 85% right in sign). RPBE met it. Trends between faces are barely tested. No measured case had a halogen, a precursor or a large ligand, or was on Mo or a silicide.", "In all 26 whole reactions that were checked against tabulated enthalpies (of metal halides, carbonyls and RuO₄), all four methods put the way from the gaseous precursor to the film too far uphill, by a mean 1.6 to 1.9 eV a molecule (47% to 57% of the mean size). Their spread doesn't show this error, and how it's shared among the steps is unknown.", "A random 162 steps were searched again on PET-MAD alone, about three times as hard and from another seed. In rev-vdW-DF2 its top was over 0.1 eV lower (about 14% of a typical barrier) in 24, and that much higher in 11. Only 10 of the lower ones were converged saddles that lead to the products, and those were at most 0.5 eV lower.", "As a test of the program alone, VASP made r²SCAN+rVV10 single points on the same structures for 1099 steps of smaller fragments without spin. Its barriers differed from our DFT code's by a mean 0.004 eV (0.6% of their mean size), and by at most 0.03."], "outcome": "On the lowest proposed path DFT couldn't converge this step's saddle, so the barrier is only an estimate, which may be too high or too low. The top is no stationary point: DFT relaxed it with its reacting coordinates held where PET-MAD's path was highest, and with springs on any other bond within the adsorbate that was about to part. ", "reaction_energy_eV": {"rev-vdW-DF2": -2.73, "r²SCAN+rVV10": -2.77, "optB88-vdW": -2.71, "RPBE": -2.28, "range": "0.49 eV, 19% of their mean size (0.06 eV without RPBE)", "signs": "agree"}, "in_rev-vdW-DF2": {"apart": {"Ni(CH2CHCH2)(Cp)*": "C to 1 Al (×2)", "H*": "H to 1 Al", "Ni(CH2CHCH2)*": "Ni to 4 Al; C to 1 Al", "CpH*": "C to 1 Al (×4)"}, "at_the_top": {"bonds_to_the_slab_Å": {"C2–Al(s)": [2.05], "C7–Al(s)": [2.02], "H20–Al(s)": [1.61]}, "own_bonds_Å": {"Ni1–C2": 2.05, "Ni1–H3": 1.61, "C2–H3": 1.23, "Ni1–C5": 1.95, "C2–C5": 1.47, "C5–C7": 1.51, "Ni1–C10": 2.02, "Ni1–C12": 2.08, "C10–C12": 1.42, "Ni1–C14": 2.15, "C12–C14": 1.44, "Ni1–C16": 2.2, "C14–C16": 1.42, "Ni1–C18": 2.08, "C10–C18": 1.44, "C16–C18": 1.43}, "bader_charge_e": -1.95, "bader_charges_e": {"Ni1": 0.5, "C2": -0.65, "C5": -0.09, "C7": -0.62, "C10": -0.11, "C12": -0.12, "C14": -0.12, "C16": -0.09, "C18": -0.11}, "work_function_eV": {"clean": 3.87, "with_it": 4.0}, "largest_move_of_a_slab_atom_Å": 0.41, "wavenumbers_cm-1": "23 40 51 85 92 111 133 204 256 290 327 370 391 453 458 483 490 540 571 581 597 645 745 773 804 814 817 836 860 870 873 980 997 1011 1034 1036 1059 1088 1105 1156 1214 1237 1316 1321 1328 1376 1391 1414 1453 1809 1892 2890 2929 2941 2958 3117 3124 3130 3147 3165"}}, "notes": ["Ni(CH2CHCH2)(Cp)* is taken as it lands from the gas, with no full bond from its Ni to the slab. A form with one may be much lower, and may be the one in which it lands on another face."], "run_times": ["a search for a fragment's poses with the learned potential PET-MAD (109 atoms): 1,379 s on 16 vCPUs (Intel Xeon).", "a search for a step's saddles with the learned potential PET-MAD (110 atoms): 5,990 s on 16 vCPUs (Intel Xeon).", "rev-vdW-DF2 search for a saddle and its ends in our DFT code, with the learned potential PET-MAD choosing the steps (110 atoms): 4,805 s on 16 vCPUs (AMD EPYC).", "rev-vdW-DF2 relaxation of a slab in our DFT code (90 atoms): 31 s on 16 vCPUs (AMD EPYC).", "rev-vdW-DF2 single point on a slab in our DFT code, with a search for lower electronic states, 3 runs (90 to 110 atoms): 22 to 587 s each on 16 vCPUs (AMD EPYC, Intel Xeon).", "r²SCAN+rVV10 single point on a slab in our DFT code, with a search for lower electronic states, 2 runs (90 to 110 atoms): 188 to 209 s each on 16 vCPUs (AMD EPYC, Intel Xeon).", "optB88-vdW single point on a slab in our DFT code, with a search for lower electronic states, 2 runs (90 to 110 atoms): 73 to 123 s each on 16 vCPUs (AMD EPYC, Intel Xeon).", "RPBE single point on a slab in our DFT code, with a search for lower electronic states, 2 runs (90 to 110 atoms): 86 to 205 s each on 16 vCPUs (Intel Xeon).", "searches for saddles and their ends with a learned potential, and not DFT (110 atoms): 24 s on one shared H100.", "rev-vdW-DF2 force constants of an adsorbate by finite differences in our DFT code, 4 runs (110 atoms): 352 to 512 s each on 16 vCPUs (AMD EPYC)."]}